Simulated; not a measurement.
{"formula": "SrNb6O16", "space_group": "Amm2", "property": "band gap", "method": {"name": "HSE06, without phonons or spin–orbit coupling, but for the values that name the coupling", "program": "dft", "known_error": "In our tests on 25 oxides of early transition metals to which it gave 2 to 4 eV, HSE06 missed the measured gap, mostly an edge of absorption, by 0.4 eV on average, and was usually too wide."}, "notes": ["HSE06's band edges were sought on its k-mesh, at points where the ground state's bands lie at or near their edges, and where its own levels pointed to a narrower gap. So a place that symmetry doesn't fix is usually taken from those bands, and is only rough.", "Coordinates of k are in the reciprocal axes of the conventional cell."], "structure": {"cell": {"a": 3.862, "b": 10.361, "c": 14.839}, "sites": [["Sr", "2a", 0, 0, -0.0005], ["Nb", "2b", 0.5, 0, 0.1914], ["Nb", "2b", 0.5, 0, 0.4051], ["Nb", "4e", 0.5, 0.1817, 0.8368], ["Nb", "4e", 0.5, 0.1868, 0.5837], ["O", "2a", 0, 0, 0.1747], ["O", "2a", 0, 0, 0.396], ["O", "2b", 0.5, 0, 0.5417], ["O", "2b", 0.5, 0, 0.8864], ["O", "4d", 0, 0.1716, 0.86], ["O", "4d", 0, 0.186, 0.5861], ["O", "4e", 0.5, 0.1242, 0.2879], ["O", "4e", 0.5, 0.1277, 0.0844], ["O", "4e", 0.5, 0.1483, 0.7145], ["O", "4e", 0.5, 0.1926, 0.4451]], "relaxed_in": "r²SCAN", "starting_structure": "a calculated one from the Materials Project"}, "values": {"band_gap_eV": 3.13, "gap_type": "indirect", "valence_top_at": "near k = (0.5, 0.67, 0)", "conduction_bottom_at": "zone-boundary point k = (0, 0, 1)", "least_direct_gap_eV": 3.79, "least_direct_gap_at": "zone-boundary point k = (0, 0, 1)", "band_gap_with_spin_orbit_eV": 3.13}, "ground_state": {"method": "r²SCAN", "program": "dft", "energy_above_hull_meV_per_atom": 19, "band_gap_eV": 2.19, "magnetic_order": "none"}, "notes_on_the_results": {"notes": ["Spin–orbit coupling doesn't change the gap in r²SCAN on this structure, and so is taken not to change HSE06's."]}, "run_times": {"this_property": ["HSE06 single point with band energies (23 atoms, 54 k-points, bands at 4 k-points): 98 s on 16 vCPUs (AMD EPYC).", "r²SCAN+SOC single point with band energies (23 atoms, 40 k-points, with a search for the band edges): 6.1 min on 16 vCPUs (AMD EPYC).", "Together these used 2.1 vCPU-hours.", "Of these, the runs added for a study of the band edges with spin–orbit coupling used 98 vCPU-minutes."]}}